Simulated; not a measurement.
{"formula": "ZrTi2Ta", "space_group": "P4/mmm", "property": "a calculation that gave no result", "of": {"calculation": "magnetocrystalline anisotropy", "settings": {"functional": "r2SCAN", "self-consistent": false}}, "method": {"name": "magnetocrystalline anisotropy, for the crystal as relaxed in r²SCAN", "program": "dft"}, "notes": ["The remaining notes are on the crystal's structure and ground state.", "r²SCAN can give a metal moments that are too large, or that the real one lacks, and can choose the wrong order."], "structure": {"cell": {"a": 3.375, "c": 6.761}, "sites": [["Zr", "1a", 0, 0, 0], ["Ti", "2h", 0.5, 0.5, 0.277], ["Ta", "1b", 0, 0, 0.5]], "relaxed_in": "r²SCAN", "starting_structure": "a calculated one from the Alexandria database"}, "ground_state": {"method": "r²SCAN", "program": "dft", "energy_above_hull_meV_per_atom": 57, "magnetic_order": "antiferromagnetic"}, "notes_on_the_results": {"notes": ["The anisotropy is not settled, since the spins' response to spin–orbit coupling could not be solved."]}, "run_times": {"this_calculation": ["r²SCAN single point with force-theorem magnetic anisotropy, stopped by an error (8 atoms, 256 k-points, spin-polarised): 21 s on 16 vCPUs (AMD EPYC)."]}}